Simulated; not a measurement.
{"formula": "BaPdAgSn2", "space_group": "I-4m2", "property": "optical response and colour of a metal", "method": {"name": "r²SCAN", "program": "dft", "known_error": "In our tests on 21 metals, its reflectance near 633 nm missed the measured one by 4 percentage points in the median, but by 19 to 28 in copper, TiN and AuAl₂, and in an earlier test by 38 in VN."}, "notes": ["The spectrum is that of independent particles, without local fields or spin–orbit coupling. The free electrons' damping isn't calculated, but taken as 0.1 eV. The transitions between bands are smeared by 0.1 eV, and their lifetimes, which would smooth peaks and dips, are left out.", "A reflectance is a flat surface's at normal incidence, and the colour is that of its mirror reflection in daylight. They and ε are means over polarisations. The film is free-standing and has that mean ε, and the sunlight is AM1.5G. The sphere is far smaller than the wavelength, and a value for a range is a mean over photon energy. The dip is the lowest clear local minimum from 390 to 750 nm, and its place is only rough.", "r²SCAN puts the filled d bands of Ag too high, so any transitions from them begin too low, in a true metal by some tenths of an eV.", "The lowest plasmon is taken as the first energy at which ε₁ rises through zero with an ε₂ under 2, or under 5 if that zero is sharp. The strongest peak of energy loss can lie far higher. Over 8 eV ε₁ often grazes zero, so the plasmon can be many eV wide, and another zero could have counted. Its energy hasn't been tested against measurement."], "structure": {"cell": {"a": 4.857, "c": 11.018}, "sites": [["Ba", "2a", 0, 0, 0], ["Pd", "2c", 0, 0.5, 0.25], ["Ag", "2d", 0, 0.5, 0.75], ["Sn", "4e", 0, 0, 0.3658]], "relaxed_in": "r²SCAN", "starting_structure": "a calculated one from the Alexandria database"}, "values": {"unscreened_plasma_energy_of_free_electrons_eV": 4.8, "least_unscreened_plasma_energy_over_polarisations_eV": 4.49, "polarisation_of_plasmon_and_onset": "along c", "lowest_plasmon_eV": 10.38, "interband_onset_eV": null, "reflectance_percent": {"450 nm": 41, "550 nm": 39, "633 nm": 52, "650 nm": 52}, "permittivity_at_633_nm": {"ε1": -2.2, "ε2": 11}, "dip_in_reflectance": {"wavelength_nm": 390, "reflectance_percent": 37}, "interband_ε2": {"0.5 eV": 39, "0.75 eV": 16, "1 eV": 13, "1.25 eV": 13, "1.5 eV": 14, "2 eV": 9.9, "3 eV": 8.5, "5 eV": 7.0}, "plasmonic_quality_−ε1/ε2_at_633_nm": 0.21, "colour_CIELAB": {"L*": 71, "a*": 8, "b*": 1, "C*": 8}, "sunlight_absorbed_by_an_opaque_piece_percent": 45, "daylight_through_a_10_nm_film_percent": 42, "width_of_hyperbolic_range_eV": 0.0, "absorption_of_a_small_sphere_in_water_um2_per_um3": {"400 to 700 nm": 24, "700 to 1350 nm": 8.4}, "mean_interband_ε2_from_800_to_2500_nm": 16}, "ground_state": {"method": "r²SCAN", "program": "dft", "energy_above_hull_meV_per_atom": 39, "magnetic_order": "none"}, "notes_on_the_results": {"notes": ["The free electrons' plasma energy is 4.80 eV (4.5 across c and 5.4 along c). The plasmon is given for light polarised along c, where the crystal conducts best. That polarisation's ε₁ first rises through zero at 2.74 eV, but with an ε₂ of 7.3 that is too damped to count as a plasmon. The lowest zero that is sharp, or has little loss, is the plasmon at 10.38 eV.", "Up to 8 eV, the mean ε₂ of the transitions between bands has a local peak of 12 at 2.5 eV. For light polarised along c, the ε₂ of the transitions between bands is already over 1 at 0.3 eV, the lowest energy that is looked at, so no onset is given. A clear window, in which it stays under 1 just above the plasmon, is looked for only where the plasmon lies under 5 eV.", "At 633 nm, by axis, ε is −0.23 + 13i across c and −6.2 + 6.8i along c. Depending on the polarisation, it reflects 47% across c and 61% along c, a contrast of 15 points by the unrounded values.", "Between 0.5 and 5 eV, a small sphere of it in water absorbs with its most prominent peak at 2.12 eV, where its cross-section for each volume is 25 μm² per μm³ and ε is −2.8 + 6.0i for the polarisation that absorbs most. By 5 eV that cross-section has risen further, to 62. The sphere's plasmon needs ε₁ near −3.5 and a small ε₂.", "From 3.33 eV to 4.00 eV, ε₁ is negative for one polarisation and positive for another, and that is the widest of several such stretches. But to count as hyperbolic it has to be larger in size than ε₂ in both, and no such range is 0.05 eV wide. Within that stretch it comes nearest at 3.82 eV, where ε is −1.4 + 9.6i across c and 1.1 + 6.9i along c."]}, "run_times": {"this_property": ["r²SCAN single point with independent-particle optics (5 atoms, 512 k-points, 86 bands, k·p interpolation between the k-points): 1.7 min on 4 vCPUs (Intel Xeon)."]}}